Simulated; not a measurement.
{"formula": "C10H20I2Si2", "space_group": "P-1", "property": "orbital make-up of the electronic states", "method": {"name": "r²SCAN+rVV10, with Löwdin's projections of the states", "program": "our DFT code", "known_error": "In our tests on 61 crystals, our DFT code and VASP agreed within 0.05 eV on a centre and 1 point on a share nine times in ten, but another choice of orbitals often changes a share by 10 to 60% of itself, and typically moves a centre by 0.1 eV, or by 0.3 for an early metal's d and 0.7 for a metal's p."}, "notes": ["Our DFT code projects the states on free atoms' orbitals, made orthogonal by Löwdin's method, and our own script averages over energy, so counts and shares are approximate.", "A shell's centre is the mean energy of the middle 80% of its filled states, over all its element's atoms, and its marks are the means around their 10% and 90% points. Its count includes its share of the bonds, so a formally empty shell has one too.", "Energies are from the valence-band top, and states are counted down to −12 eV, or −17 for Si 3p, C 2p and I 5p. A shell may have gaps between its marks, so its centre is a mean and needn't be a level. Weight in a distant band can pull a mark far out, and the centre too.", "The shares of the highest filled and the lowest empty state are means over any states that are degenerate with them. Those within 0.3 eV can differ, since a flatter band nearby can outweigh that state.", "The rest of the states lies in shells that aren't named, such as most elements' outer s, or in no orbital, as between the atoms.", "These states are calculated without spin–orbit coupling, which would split I 5p.", "The remaining notes are on the crystal's structure and ground state.", "In a crystal of molecules, the gap in r²SCAN+rVV10 was typically 35 to 45% narrower than by G₀W₀ in our tests."], "values": {"filled_shells": {"Si 3p": {"electrons_per_atom": 1.9, "centre_eV": null, "lower_mark_eV": null, "upper_mark_eV": -2.1}, "C 2p": {"electrons_per_atom": 3.5, "centre_eV": null, "lower_mark_eV": null, "upper_mark_eV": -1.9}, "H 1s": {"electrons_per_atom": 0.6, "centre_eV": -4.76, "lower_mark_eV": -6.3, "upper_mark_eV": -3.1}, "I 5p": {"electrons_per_atom": 5.0, "centre_eV": -1.79, "lower_mark_eV": -4.9, "upper_mark_eV": -0.6}}, "shares_within_0.3_eV_of_the_valence_band_top_percent": {"C 2p": 51, "I 5p": 47, "the rest": 2}, "shares_within_0.3_eV_of_the_conduction_band_bottom_percent": {"C 2p": 82, "I 5p": 5, "Si 3p": 3, "H 1s": 1, "the rest": 8}, "shares_of_the_highest_filled_state_percent": {"I 5p": 53, "C 2p": 46, "the rest": 1}, "shares_of_the_lowest_empty_state_percent": {"C 2p": 84, "I 5p": 4, "Si 3p": 3, "H 1s": 1, "the rest": 8}}, "structure": {"cell": {"a": 6.25, "b": 11.264, "c": 11.465, "alpha": 102.39, "beta": 90.62, "gamma": 91.29}, "sites": [["Si", "2i", 0.036, 0.1329, 0.3092], ["Si", "2i", 0.2551, 0.632, 0.2745], ["C", "2i", 0.0156, 0.9833, 0.9367], ["C", "2i", 0.04, 0.3823, 0.7048], ["C", "2i", 0.107, 0.0907, 0.147], ["C", "2i", 0.0977, 0.7168, 0.6598], ["C", "2i", 0.1533, 0.9891, 0.6637], ["C", "2i", 0.28, 0.1459, 0.407], ["C", "2i", 0.3161, 0.5906, 0.1115], ["C", "2i", 0.3501, 0.793, 0.33], ["C", "2i", 0.3979, 0.5254, 0.3512], ["C", "2i", 0.4709, 0.5162, 0.0616], ["H", "2i", -0.012, 0.6436, 0.6715], ["H", "2i", 0.0758, 0.3704, 0.6099], ["H", "2i", 0.0999, 0.4724, 0.7504], ["H", "2i", 0.084, 0.079, 0.69], ["H", "2i", 0.1284, 0.3153, 0.7408], ["H", "2i", 0.1582, 0.0227, 0.9044], ["H", "2i", 0.1516, 0.6957, 0.5673], ["H", "2i", 0.1931, 0.9748, 0.5692], ["H", "2i", 0.2329, 0.1702, 0.5005], ["H", "2i", 0.2373, 0.7171, 0.718], ["H", "2i", 0.303, 0.9899, 0.7141], ["H", "2i", 0.2766, 0.852, 0.2773], ["H", "2i", 0.3112, 0.8267, 0.4238], ["H", "2i", 0.3667, 0.0611, 0.3946], ["H", "2i", 0.3453, 0.5368, 0.4435], ["H", "2i", 0.3908, 0.217, 0.391], ["H", "2i", 0.3658, 0.4308, 0.3062], ["H", "2i", 0.4292, 0.4585, 0.6465], ["H", "2i", 0.4365, 0.5252, 0.8772], ["H", "2i", 0.4766, 0.1986, 0.6781], ["I", "2i", 0.1179, 0.6786, 0.0063], ["I", "2i", 0.3911, 0.1741, 0.0975]], "relaxed_in": "r²SCAN+rVV10", "starting_structure": "a measured one from the Crystallography Open Database"}, "ground_state": {"method": "r²SCAN+rVV10", "program": "our DFT code", "energy_above_hull_meV_per_atom": 131, "magnetic_order": "none"}, "notes_on_the_results": {"notes": ["Part of Si 3p lies far down, among the s bands, which pull its lower mark down to −12.6 eV, and can pull its centre too, which comes out at −5.07 eV, so neither is given as a value.", "Part of C 2p lies far down, among the s bands, which pull its lower mark down to −8.1 eV, and can pull its centre too, which comes out at −4.41 eV, so neither is given as a value.", "The remaining notes are on the crystal's structure and ground state.", "Its volume ends 5% smaller than in the measured structure from which it began. The calculation leaves out thermal and zero-point expansion."]}, "run_times": {"this_property": ["Our DFT code, r²SCAN+rVV10 single point with density of states (68 atoms, 36 k-points, 225-point k-mesh for the density of states): 3.7 min on 16 vCPUs (Intel Xeon)."]}}